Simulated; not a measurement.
{"formula": "NbFeCo", "space_group": "Imma", "property": "magnetic moments under pressure", "method": {"name": "r²SCAN, from cells of slightly less and more volume with the shape and atoms relaxed, at 0 K", "program": "dft", "known_error": "In our tests of r²SCAN on three strongly magnetic metals, the net moment's fall with pressure was within 12% of the measured one in two of them, but three times too small in YFe₂, and in 29 crystals whose d ln m/d ln V was 1 or more, another meta-GGA found no magnetic order in half, and typically differed by a factor of two in the rest."}, "notes": ["The remaining notes are on the crystal's structure and ground state.", "r²SCAN puts the magnetic metals Cr, Fe and Co too low in energy beside many of their compounds, so one that has been made can seem unstable, most of all where that element is among its competing phases.", "r²SCAN can give a metal moments that are too large, or that the real one lacks, and can choose the wrong order."], "structure": {"cell": {"a": 4.889, "b": 4.918, "c": 6.72}, "sites": [["Nb", "4e", 0, 0.25, 0.6291], ["Fe", "4c", 0.25, 0.25, 0.25], ["Co", "4a", 0, 0, 0]], "relaxed_in": "r²SCAN", "starting_structure": "a calculated one from the Alexandria database"}, "values": {"log_moment_slope_with_log_volume": 1.32, "hydrostatic_bulk_modulus_GPa": 177}, "ground_state": {"method": "r²SCAN", "program": "dft", "energy_above_hull_meV_per_atom": 93, "magnetic_order": "ferromagnetic"}, "notes_on_the_results": {"notes": ["With 2% less and more volume (steps of 0.02 in ln V), and the shape and atoms relaxed, in the same magnetic order, the pressure changes by +3.69 and −3.40 GPa, which is a bulk modulus of 177 GPa. Each 1% of volume changes a by 0.46%, b by 0.31% and c by 0.23%.", "The integral of the spin density's size, which is 1.70 μB per atom, changes by −2.76% when squeezed and by +2.53% when stretched, so d ln m/d ln V is 1.32. The net moment changes by −0.113 and +0.103 μB per formula unit."]}, "run_times": {"this_property": ["r²SCAN relaxation in a fixed cell, 6 runs (6 atoms, 10×10×10 k-mesh, spin-polarised): from 15 s (1 step) to 21 s (3 steps) on 16 vCPUs (AMD EPYC), summing to 1.9 min."]}}